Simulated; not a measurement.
{"material": "amorphous Hf₅₉Ti₄₁ oxide", "family": "amorphous high-κ oxides", "design": {"base": "Hf", "second": "Ti", "second_percent": 41, "third": null, "third_percent": 0, "fourth": null, "fourth_percent": 0, "nitrogen": 0}, "nominal_atomic_percent": {"Hf": 19.67, "O": 66.67, "Ti": 13.67}, "method": "One cell of this glass, which learned potentials quenched from the melt and DFT then relaxed. One cell's values scatter about the glass's. Springs kept the hot anions from pairing. So fast a quench leaves more disorder than a real glass has, and the composition may really crystallise or unmix. VASP then calculated the cells in r²SCAN+rVV10 at one k-point, without spin. A cell counts as relaxed if no force is over 0.15 eV/Å. A learned potential proposes how the ions follow a strain or a field, and directions in which it slides are pinned. That can leave one cell's modulus a fifth too high. The moduli are Voigt's averages, an upper bound. Neighbours are counted within 1.32 times the cation's usual distance to its three nearest anions, and their means are over the cations. The mean bond length averages each kind of bond's median. The formation energy is from the elements' crystals and molecules, whose runs had their own cutoff and k-meshes, with no correction. The electrons' responses are plain r²SCAN's. The spectrum is of independent electrons on a finer mesh, with the empty bands raised by HSE06's shift. Tauc's line is fitted where α is 30,000 to 200,000 per cm, and no gap is given where it ends well below the cells' lowest transitions. The index is at 633 nm, from ε∞ in a finite field, with that spectrum's dispersion.", "check_against_measurements": {"summary": "Against measurements on dense films and bulk glasses of oxides and oxynitrides, this method's mean error, and its root-mean-square error in a change, were: density 1% low and 5% (45 cases); Young's modulus 18% low and 21% (29 cases); index 1% high and 3% (34 cases); dielectric constant κ 3% low and 37% (76 cases); Tauc gap 13% low and 23% (31 cases, and 1 with no value). Over amorphous materials of all sorts, they were 1% high and 2% for 50 bond lengths, and 1% high and 13% for 53 coordination numbers. No formation energy or thermal conductivity was compared.", "properties": {"density": {"bar": "met", "least_change_taken_as_resolved": "12%"}, "Young's modulus": {"bar": "missed, with an error in a change of 21% (23% among films), against a bar of 11% and 64% for predicting no change", "least_change_taken_as_resolved": "26%"}, "refractive index": {"bar": "missed, with an error in a change of 4.1% among films, against a bar of 3.5% and 19% for predicting no change", "least_change_taken_as_resolved": "7%"}, "dielectric constant κ": {"bar": "missed, with an error in a change of 37% (45% among films), against a bar of 15% and 90% for predicting no change", "least_change_taken_as_resolved": "57%"}, "Tauc gap": {"bar": "missed, with an error in a change of 23%, against a bar of 9% and 39% for predicting no change", "least_change_taken_as_resolved": "26%"}, "mean bond length": {"bar": "missed, with an error in a change of 2.7% among films, against a bar of 2% and 22% for predicting no change", "least_change_taken_as_resolved": "4%"}, "mean coordination number": {"bar": "missed, with an error in a change of 13% (15% among films), against a bar of 10% and 69% for predicting no change", "least_change_taken_as_resolved": "17%"}}}, "atoms_in_the_cell": {"Hf": 20, "O": 68, "Ti": 14}, "density_g_per_cm3": 7.444, "youngs_modulus_gpa": 158.365, "mean_coordination": 6.176, "mean_bond_length_angstrom": 2.043, "formation_energy_ev_per_atom": -3.551, "static_dielectric_constant": 22.658, "refractive_index": 2.245, "tauc_gap_ev": 4.041, "bulk_modulus_gpa": 136.946, "shear_modulus_gpa": 60.571, "electronic_dielectric_constant": 4.819, "hse06_gap_between_levels_at_gamma_ev": 3.947, "failures": [], "structure_from_the_learned_potential": {"cubic_cell_side_angstrom": 10.638, "positions_angstrom": {"Hf": [[0.242, 8.778, 10.167], [2.878, 1.556, 3.888], [8.449, 0.212, 1.216], [6.54, 9.323, 9.408], [4.845, 3.217, 8.885], [6.223, 5.337, 0.428], [8.171, 7.524, 1.4], [1.222, 4.381, 4.096], [0.287, 1.53, 9.78], [9.712, 1.681, 4.295], [9.483, 10.427, 7.205], [9.535, 8.535, 4.648], [4.07, 4.57, 5.59], [6.847, 3.18, 3.088], [2.994, 9.032, 4.312], [0.769, 6.792, 6.787], [5.234, 8.606, 1.833], [6.236, 6.091, 7.746], [3.018, 2.624, 0.801], [6.783, 10.542, 4.136]], "O": [[0.106, 7.348, 8.671], [2.279, 1.025, 10.202], [10.301, 8.7, 6.515], [5.652, 4.09, 1.811], [3.86, 2.1, 7.434], [4.327, 6.291, 0.854], [9.964, 6.541, 5.286], [2.43, 10.489, 2.75], [10.587, 4.865, 2.399], [3.971, 1.942, 2.377], [4.749, 9.61, 0.168], [5.542, 4.154, 7.028], [9.762, 4.339, 10.143], [0.931, 8.469, 1.506], [8.676, 9.116, 0.05], [6.453, 7.632, 0.234], [2.731, 3.227, 4.948], [6.757, 3.628, 9.941], [1.81, 6.158, 0.593], [4.574, 2.018, 10.36], [5.022, 9.905, 3.385], [0.947, 2.107, 3.533], [4.593, 6.325, 6.484], [8.81, 10.464, 5.208], [7.73, 2.043, 4.807], [8.942, 2.841, 2.622], [5.491, 3.225, 4.719], [7.35, 8.577, 4.725], [7.856, 6.196, 8.939], [1.684, 6.352, 3.347], [0.86, 2.742, 0.784], [6.493, 2.035, 7.99], [2.257, 8.95, 10.006], [9.923, 6.935, 0.313], [2.287, 7.933, 5.934], [3.204, 0.189, 5.332], [10.182, 3.764, 5.149], [6.296, 7.129, 2.894], [7.19, 6.347, 5.949], [9.641, 0.09, 2.946], [9.074, 1.985, 0.197], [10.439, 1.484, 6.197], [9.156, 1.799, 8.316], [2.671, 4.222, 2.385], [10.62, 0.004, 0.681], [9.57, 7.517, 2.86], [10.231, 5.132, 7.545], [4.441, 5.72, 4.015], [5.163, 10.56, 8.54], [6.997, 1.184, 2.525], [7.299, 9.367, 2.174], [5.495, 7.925, 8.207], [8.132, 3.768, 6.705], [3.202, 9.668, 7.726], [7.797, 4.759, 4.007], [7.872, 9.701, 8.005], [7.977, 5.52, 1.237], [2.7, 6.716, 8.311], [0.784, 9.161, 4.075], [1.927, 5.309, 5.816], [5.85, 0.71, 5.803], [3.056, 4.083, 9.899], [3.555, 7.903, 2.717], [0.848, 2.821, 8.306], [7.08, 0.556, 10.304], [5.04, 5.361, 9.261], [0.13, 10.343, 8.785], [4.708, 8.489, 5.451]], "Ti": [[4.36, 0.46, 6.932], [3.72, 7.912, 7.18], [0.495, 6.634, 1.911], [8.675, 5.106, 5.442], [7.633, 2.083, 9.472], [10.162, 3.095, 7.189], [9.609, 5.873, 9.23], [3.418, 10.239, 9.647], [0.739, 10.043, 2.382], [6.013, 7.274, 4.727], [9.921, 3.608, 1.206], [3.398, 5.906, 2.484], [3.114, 5.915, 9.976], [6.613, 2.637, 6.208]]}}, "structure_relaxed_by_dft": {"cubic_cell_side_angstrom": 10.593, "positions_angstrom": {"Hf": [[0.227, 8.778, 10.168], [2.915, 1.414, 3.816], [8.409, 0.251, 1.239], [6.484, 9.283, 9.313], [4.83, 3.203, 8.824], [6.277, 5.406, 0.284], [8.19, 7.485, 1.441], [1.255, 4.65, 4.084], [0.183, 1.685, 9.836], [9.674, 1.624, 4.314], [9.504, 10.409, 7.243], [9.543, 8.586, 4.619], [3.944, 4.373, 5.744], [6.771, 3.176, 3.066], [2.985, 8.809, 4.234], [0.731, 6.828, 6.835], [5.222, 8.548, 1.75], [6.159, 6.069, 7.642], [2.852, 2.688, 0.71], [6.812, 10.477, 4.053]], "O": [[10.58, 7.365, 8.666], [2.104, 1.086, 10.228], [10.322, 8.711, 6.503], [5.486, 4.366, 1.902], [3.914, 2.28, 7.122], [4.389, 6.401, 0.728], [9.925, 6.539, 5.284], [2.594, 10.235, 2.674], [10.569, 4.94, 2.419], [3.854, 2.011, 2.257], [4.765, 9.563, 0.101], [5.645, 4.127, 6.962], [9.779, 4.216, 9.954], [0.829, 8.55, 1.545], [8.752, 9.09, 0.167], [6.541, 7.567, 0.137], [2.608, 3.216, 4.658], [6.58, 3.488, 10.057], [1.723, 6.273, 0.449], [4.339, 1.846, 10.108], [5.031, 9.745, 3.414], [0.928, 1.455, 3.398], [4.291, 6.091, 6.769], [8.724, 10.458, 5.328], [7.661, 1.999, 4.682], [8.946, 2.789, 2.64], [5.408, 3.077, 4.661], [7.389, 8.514, 4.557], [7.701, 5.937, 8.991], [1.561, 6.597, 3.493], [0.776, 2.909, 0.86], [6.491, 2.041, 7.943], [2.242, 9.077, 10.042], [9.832, 6.849, 0.33], [2.269, 7.904, 5.95], [3.255, 0.05, 5.277], [10.216, 3.734, 5.028], [6.325, 6.967, 2.689], [7.129, 6.324, 5.882], [9.37, 10.477, 3.066], [8.911, 2.07, 0.261], [10.447, 1.494, 6.187], [9.14, 1.842, 8.315], [2.73, 4.476, 2.35], [10.521, 0.19, 0.827], [9.526, 7.484, 2.891], [10.143, 5.143, 7.486], [4.645, 5.58, 4.277], [5.176, 10.56, 8.409], [6.871, 1.226, 2.442], [7.178, 9.322, 2.074], [5.452, 7.909, 8.127], [8.157, 3.685, 6.577], [3.154, 9.703, 7.73], [7.752, 4.716, 3.974], [7.913, 9.586, 8.008], [8.063, 5.239, 1.212], [2.561, 6.846, 8.368], [0.822, 9.219, 4.089], [1.925, 5.259, 5.899], [5.857, 0.636, 5.764], [3.065, 4.111, 9.836], [3.758, 7.592, 2.804], [0.904, 2.83, 8.271], [7.068, 0.504, 10.222], [5.057, 5.298, 9.199], [0.084, 10.383, 8.888], [4.722, 8.188, 5.426]], "Ti": [[4.32, 0.479, 6.843], [3.667, 7.866, 7.198], [0.617, 6.735, 1.958], [8.689, 5.06, 5.396], [7.582, 2.056, 9.453], [10.185, 3.116, 7.16], [9.522, 5.818, 9.235], [3.402, 10.345, 9.624], [0.775, 10.212, 2.458], [6.06, 7.204, 4.58], [9.672, 3.829, 1.262], [4.079, 5.626, 2.506], [3.078, 5.973, 9.956], [6.574, 2.563, 6.14]]}}, "run_times": ["melt and quench on the learned potential PET-MAD-S 1.6 (with VASP's single points, to correct its pressure), 3 runs (102 atoms): 5,395 to 6,738 s each on 4 vCPUs (AMD EPYC).", "r²SCAN+rVV10 relaxation in VASP, 6 runs (99 to 102 atoms): 433 to 1,187 s each on 16 vCPUs (AMD EPYC, Intel Xeon).", "r²SCAN response to a field in VASP, 4 runs (102 atoms): 888 to 1,934 s each on 16 vCPUs (AMD EPYC, Intel Xeon).", "r²SCAN+rVV10 force constants in VASP, 4 runs (102 atoms): 697 to 2,130 s each on 16 vCPUs (AMD EPYC, Intel Xeon).", "r²SCAN+rVV10 elastic constants in VASP, 6 runs (99 to 102 atoms): 1,168 to 3,913 s each on 16 vCPUs (AMD EPYC, Intel Xeon).", "HSE06 levels in VASP, 4 runs (102 atoms): 179 to 369 s each on 16 vCPUs (AMD EPYC, Intel Xeon).", "r²SCAN optical spectrum in VASP, 4 runs (102 atoms): 530 to 974 s each on 16 vCPUs (AMD EPYC, Intel Xeon).", "melt and quench on the learned potential PET-MAD-S 1.6, 3 runs (99 to 102 atoms): 3,831 to 4,366 s each on 4 vCPUs (Intel Xeon)."]}